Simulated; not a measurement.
{"formula": "KF", "space_group": "Fm-3m", "property": "the electronic and static permittivities, Born charges and optical vibrations at Γ", "method": {"name": "the dielectric response, starting from the crystal as relaxed in PBE", "program": "our DFT code", "run_in": "PBE", "as_run": ["Our DFT code calculated the response to a field and the vibrations at Γ by perturbation theory in PBE, for the relaxed crystal."], "by_quantity": ["birefringence: PBE, of the electrons alone, at long wavelengths; in size", "refractive index: PBE, of the electrons alone, at long wavelengths"], "in_general": "Perturbation theory gives the electronic permittivity and, except in most magnets, the Born charges. Where it can't take the ground state's functional, another stands in. Harmonic vibrations give the ions' part. Against measurements, r²SCAN's electronic permittivity was typically 5% off (HSE06's 2%), at worst 31% high or 66% low, and the top frequency 3%. Across 120 crystals, r²SCAN's static permittivity was typically 4% off below 20, and 21% above. Our DFT code gives the electrons' response and force constants. A repeat uses VASP. Our own scripts take slopes where runs give only forces or Berry phases, impose symmetry and sum rules, find the modes, and apply Gonze and Lee's formulas."}, "notes": ["Our DFT code calculated the response to a field and the vibrations at Γ by perturbation theory in PBE, for the relaxed crystal."], "values": {"electronic_permittivity": 1.96, "static_permittivity": 6.5, "refractive_index": 1.399, "birefringence": 0, "lowest_optical_vibration_at_Γ_in_cm⁻¹": 165, "highest_vibration_at_Γ_without_the_longitudinal_shift_in_cm⁻¹": 165, "highest_vibration_at_Γ_with_the_longitudinal_shift_in_cm⁻¹": 301}, "structure": {"cell": {"a": 5.421}, "sites": [["K", "4a", 0, 0, 0], ["F", "4b", 0.5, 0.5, 0.5]], "relaxed_in": "PBE", "starting_structure": "a measured one from the Crystallography Open Database"}, "notes_on_the_results": {"notes": ["Electronic permittivity ε∞, with the ions held: 1.96. Well below the gap and above the vibrations, the mean gives a refractive index of 1.399.", "Born charges in e, as means over directions: K +1.13, F −1.13.", "Static permittivity, with the ions free and the cell held: 6.54. The ions' part comes from the vibration at 165 cm⁻¹, whose kinetic energy is 67% F and 33% K.", "Optical vibrations at Γ, without the longitudinal shift, in cm⁻¹: 165* (×3). Those marked * are infrared-active. With the field that a long polar wave brings, the highest frequency in any direction is 301 cm⁻¹."]}, "run_times": {"this_calculation": ["Our DFT code, PBE DFPT Γ-point phonons, permittivity and Born charges with their ground state (2 atoms, 6×6×6 k-mesh): 2 s on 4 vCPUs (Intel Xeon)."]}}